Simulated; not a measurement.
{"material": "amorphous SiO₂/largely crystalline HfO₂ with an oxide layer of 75% Ti and 25% Tc", "family": "dipole layers between amorphous silica and largely crystalline hafnia", "design": {"dopant": "Tc", "codopant": "Ti", "share": 75}, "added_cations_1e14_per_cm2": {"Tc": 1.81, "Ti": 5.44}, "method": "Learned potentials made this structure. NEP89 quenched the two films, and PET-MAD relaxed them, and then, with every mass set to 25 u, melted the middle of the stack at 5000 K, held it at 3200 K for 4.5 ps, cooled it to 1400 K in 9 ps and then to 100 K, and relaxed it. r²SCAN at 500 eV (PAW, Γ point, dipole correction) then relaxed it for up to 12 steps, towards 0.12 eV/Å. Atoms tagged 0 stayed where the potentials put them, and those tagged 2 moved as one body. The undoped stacks' and crystalline oxides' values were calculated beforehand in the DFT code, with the same PAW files. A threshold shift is the vacuum step of a blank, which is the same stack with a layer of HfO₂, less this stack's. In trials with Tc alone, no chain of bonds joined the silica to the hafnia in 8 of 11 cells. The shift of such a cell is that of two separate faces with the oxide between them, and not of a bonded gate stack.", "check_against_measurements": "This method missed its check: for six elements, differences between mean shifts were 0.32 V off, where 0.25 was allowed and predicting no change gives 0.44. That supports a large change's direction, and not its size. The other quantities are unchecked. No measured shift was compared for Tc. Measured with Ti alone, in other stacks: about +0.25 V for 1 nm of its oxide (Maeng et al., Applied Physics Letters 96, 082905, 2010).", "limits": "There is no silicon channel, gate metal or fixed charge, and the layer was put at the interface by hand. The potentials have no explicit long-range electrostatics. PET-MAD's energies favour large dipoles more than r²SCAN's do, so it probably exaggerates differences between layers. The slab's free faces can set its gap. The melt's height is fixed by an assumed volume for each oxide, which the added thickness mostly repeats.", "note": "This is one small glass. Its step scatters from glass to glass by 0.6 to 1.2 V, depending on the layer, so only the mean of many is a prediction. A state's shares are as the DFT code divides it among the atoms, and another division would give other shares.", "zero_of_the_shifts": "The blank only adds HfO₂ to HfO₂, which should shift nothing, yet its vacuum step lies 0.26 ± 0.05 V from that of the stack with no layer, for an unknown cause. So the zero of these shifts is unsure by about that much, and those from the blank were mostly more negative than the measured ones.", "threshold_shift_of_all_cells_V": {"mean": -0.349, "standard_error": 0.079, "cells": 114, "mean_from_the_stack_with_no_layer": -0.101}, "r2SCAN": {"vacuum_step_hafnia_less_silica_eV": -2.123, "slab_gap_eV": 0.876, "highest_filled_state_shares": {"Si": 0.0, "O": 0.93, "Hf": 0.04, "Tc": 0.01, "Ti": 0.02}, "lowest_empty_state_shares": {"Si": 0.0, "O": 0.49, "Hf": 0.02, "Tc": 0.49, "Ti": 0.01}, "threshold_shift_V": 0.101, "largest_force_left_eV_per_angstrom": 0.102, "dopants": {"Tc": {"effective_coordination_number": 4.42, "oxygen_bond_angstrom": 1.79, "share_of_its_oxygens_on_Si": 0.2, "share_of_its_oxygens_on_Hf": 0.6}, "Ti": {"effective_coordination_number": 4.16, "oxygen_bond_angstrom": 1.847, "share_of_its_oxygens_on_Si": 0.29, "share_of_its_oxygens_on_Hf": 0.52}}, "Si_O_Si_bridges": 43, "oxygens_on_one_Si": 10, "O_O_bonds": 0}, "structure_from_the_learned_potentials": {"cell_angstrom": [10.5, 10.5, 30.0], "elements": "Si O Si O Si O Si Si O O O Si O Si O O O Si O O O O Si O Si O O O O Si O O O O O O Si Si Si Si Si O O O O O Si O O O O O O O O O Si O O O Si Si O O O Si O Si O O Si Si O O Hf Hf O O Hf O Hf O O O O Hf Hf O Hf O Hf O O Hf O O O O O Hf O Hf O O O O Hf O O O O Hf O O Hf O O Hf Hf O O Hf O Hf Hf O Hf O O O Hf O O O Hf O O O O O O Hf Hf O Tc O Ti O O O Ti O Ti Ti O Ti O O O O O Ti O O O O O O O O Tc", "tags": "010100001111110111111101100110010010111010000111100000100001010011010010121221122121122112221112211121211111221211112211122212121221221222121222111111111111111111111111111", "positions_angstrom": [[3.743, 9.258, 7.353], [6.376, 2.512, 10.809], [0.996, 9.025, 6.511], [4.432, 0.799, 10.646], [5.669, 6.847, 7.519], [3.729, 0.395, 7.566], [1.188, 6.043, 6.192], [9.689, 3.949, 5.96], [6.586, 7.755, 13.614], [1.532, 10.135, 10.184], [0.226, 6.428, 12.293], [8.739, 1.41, 9.397], [1.371, 7.427, 10.2], [3.456, 4.313, 12.222], [6.398, 7.084, 8.944], [4.453, 5.21, 13.141], [4.643, 0.592, 13.303], [8.134, 2.568, 13.685], [0.346, 4.927, 10.076], [9.012, 0.358, 10.582], [3.549, 1.846, 15.369], [3.317, 5.162, 16.028], [3.985, 4.706, 6.313], [0.551, 5.041, 14.538], [4.523, 10.266, 11.922], [5.349, 4.508, 5.387], [6.988, 3.467, 7.221], [8.791, 2.901, 10.046], [5.734, 9.226, 11.635], [10.188, 5.199, 8.626], [9.614, 4.097, 7.588], [1.988, 1.328, 12.27], [8.946, 6.193, 8.91], [3.477, 3.138, 6.552], [2.459, 5.36, 11.512], [4.702, 2.614, 8.633], [7.599, 3.552, 10.952], [7.037, 8.427, 12.206], [4.877, 2.308, 10.246], [4.295, 1.884, 7.249], [0.692, 6.483, 13.841], [2.595, 9.152, 6.203], [4.532, 5.652, 7.563], [8.241, 4.316, 5.255], [0.747, 9.041, 8.122], [4.021, 3.43, 11.018], [1.109, 6.039, 10.998], [10.174, 7.515, 14.605], [7.646, 7.455, 16.357], [8.18, 1.117, 6.217], [0.695, 7.567, 5.845], [9.844, 1.242, 8.226], [0.072, 10.287, 6.023], [0.232, 5.026, 5.374], [2.758, 3.34, 13.337], [2.716, 5.594, 5.788], [6.854, 4.629, 6.07], [5.634, 1.477, 6.436], [7.288, 1.22, 8.628], [8.043, 3.68, 12.493], [9.772, 1.103, 6.575], [9.27, 0.046, 12.164], [5.046, 8.304, 7.016], [3.22, 8.6, 8.746], [7.157, 4.976, 10.365], [7.595, 6.431, 9.825], [6.85, 6.189, 6.579], [1.724, 8.756, 9.364], [0.929, 5.877, 7.803], [10.278, 2.436, 5.776], [1.704, 10.284, 11.775], [7.044, 1.832, 7.131], [8.814, 3.195, 14.996], [3.042, 3.031, 22.732], [7.406, 5.595, 17.543], [1.794, 6.523, 24.319], [5.897, 4.778, 24.742], [0.254, 9.904, 12.398], [0.324, 1.248, 18.827], [0.647, 4.774, 24.745], [1.794, 3.026, 24.318], [3.866, 1.223, 21.105], [8.292, 3.025, 22.733], [5.949, 8.72, 17.459], [9.377, 10.196, 18.968], [9.705, 8.273, 23.214], [7.044, 3.026, 24.319], [6.801, 6.789, 19.121], [3.029, 9.902, 20.632], [0.649, 8.274, 24.739], [4.456, 8.278, 23.214], [5.571, 10.027, 22.929], [9.625, 4.658, 21.1], [7.73, 3.127, 20.66], [6.94, 10.062, 15.005], [0.649, 1.276, 24.742], [8.291, 6.529, 22.732], [9.453, 1.488, 20.9], [6.094, 4.412, 16.844], [0.074, 8.48, 19.443], [3.09, 4.779, 24.691], [3.605, 0.449, 17.186], [0.32, 6.522, 22.929], [10.034, 2.889, 17.88], [1.773, 8.063, 20.493], [1.85, 5.541, 19.564], [8.175, 10.393, 20.661], [1.313, 2.879, 19.842], [0.322, 3.026, 22.928], [3.04, 10.025, 22.731], [9.193, 8.359, 21.008], [9.706, 4.774, 23.216], [9.85, 6.561, 19.312], [2.227, 6.978, 14.035], [3.266, 2.983, 20.287], [4.829, 7.224, 15.468], [8.341, 1.279, 24.69], [1.792, 10.024, 24.316], [0.064, 4.551, 19.157], [1.171, 4.77, 17.371], [6.489, 9.169, 20.05], [9.706, 1.276, 23.215], [5.898, 1.276, 24.744], [7.042, 6.527, 24.318], [10.366, 3.862, 15.942], [3.091, 8.276, 24.689], [3.145, 6.533, 20.661], [3.09, 1.278, 24.684], [6.665, 2.108, 14.129], [8.338, 4.777, 24.687], [4.456, 4.777, 23.215], [9.267, 5.533, 16.64], [8.341, 8.276, 24.691], [8.29, 10.027, 22.733], [8.233, 6.215, 20.624], [5.57, 3.026, 22.93], [3.041, 6.526, 22.732], [5.899, 8.279, 24.741], [5.525, 1.47, 16.765], [0.318, 10.025, 22.929], [3.81, 1.858, 18.61], [4.458, 1.276, 23.213], [7.044, 10.026, 24.32], [5.57, 6.528, 22.927], [2.281, 1.671, 14.14], [1.243, 10.397, 20.034], [3.76, 6.151, 14.574], [8.356, 4.566, 19.019], [0.075, 8.196, 17.41], [4.021, 4.733, 21.109], [5.649, 0.813, 14.922], [4.088, 6.925, 18.782], [5.299, 2.998, 17.806], [6.231, 8.405, 15.294], [6.95, 4.825, 21.23], [2.865, 5.41, 17.742], [4.306, 8.241, 21.067], [2.032, 0.019, 14.397], [7.681, 7.418, 11.105], [1.615, 0.661, 17.45], [0.896, 2.282, 14.969], [9.524, 7.362, 16.249], [3.847, 4.176, 18.518], [6.895, 1.296, 20.945], [6.294, 2.974, 19.195], [9.069, 1.362, 13.079], [4.541, 9.806, 15.782], [8.213, 9.443, 12.593], [3.986, 9.626, 18.808], [3.088, 9.457, 12.046], [5.436, 8.271, 18.978]]}, "structure_after_r2SCAN": {"cell_angstrom": [10.5, 10.5, 30.0], "elements": "Si O Si O Si O Si Si O O O Si O Si O O O Si O O O O Si O Si O O O O Si O O O O O O Si Si Si Si Si O O O O O Si O O O O O O O O O Si O O O Si Si O O O Si O Si O O Si Si O O Hf Hf O O Hf O Hf O O O O Hf Hf O Hf O Hf O O Hf O O O O O Hf O Hf O O O O Hf O O O O Hf O O Hf O O Hf Hf O O Hf O Hf Hf O Hf O O O Hf O O O Hf O O O O O O Hf Hf O Tc O Ti O O O Ti O Ti Ti O Ti O O O O O Ti O O O O O O O O Tc", "tags": "010100001111110111111101100110010010111010000111100000100001010011010010121221122121122112221112211121211111221211112211122212121221221222121222111111111111111111111111111", "positions_angstrom": [[3.743, 9.258, 7.353], [6.378, 2.515, 10.819], [0.996, 9.025, 6.511], [4.489, 0.755, 10.629], [5.669, 6.847, 7.519], [3.729, 0.395, 7.566], [1.188, 6.043, 6.192], [9.689, 3.949, 5.96], [6.685, 7.718, 13.613], [1.546, 10.139, 10.189], [0.292, 6.415, 12.308], [8.739, 1.422, 9.388], [1.382, 7.435, 10.206], [3.482, 4.295, 12.195], [6.398, 7.084, 8.944], [4.53, 5.173, 13.08], [4.698, 0.552, 13.289], [8.174, 2.594, 13.663], [0.348, 4.934, 10.081], [9.024, 0.38, 10.577], [3.622, 1.841, 15.365], [3.434, 5.127, 15.985], [3.985, 4.706, 6.313], [0.624, 5.045, 14.557], [4.546, 10.229, 11.905], [5.349, 4.508, 5.387], [6.988, 3.467, 7.221], [8.788, 2.916, 10.03], [5.728, 9.15, 11.644], [10.188, 5.199, 8.626], [9.614, 4.097, 7.588], [1.98, 1.344, 12.271], [8.946, 6.193, 8.91], [3.477, 3.138, 6.552], [2.497, 5.348, 11.483], [4.702, 2.614, 8.633], [7.598, 3.561, 10.937], [7.074, 8.41, 12.191], [4.893, 2.278, 10.233], [4.295, 1.884, 7.249], [0.794, 6.471, 13.84], [2.595, 9.152, 6.203], [4.532, 5.652, 7.563], [8.241, 4.316, 5.255], [0.747, 9.041, 8.122], [3.998, 3.356, 11.02], [1.14, 6.038, 10.984], [10.321, 7.538, 14.62], [7.751, 7.501, 16.362], [8.18, 1.117, 6.217], [0.695, 7.567, 5.845], [9.844, 1.242, 8.226], [0.072, 10.287, 6.023], [0.232, 5.026, 5.374], [2.782, 3.359, 13.356], [2.716, 5.594, 5.788], [6.854, 4.629, 6.07], [5.634, 1.477, 6.436], [7.288, 1.22, 8.628], [8.063, 3.7, 12.474], [9.772, 1.103, 6.575], [9.285, 0.061, 12.152], [5.046, 8.304, 7.016], [3.22, 8.6, 8.746], [7.144, 4.982, 10.358], [7.596, 6.43, 9.812], [6.85, 6.189, 6.579], [1.727, 8.762, 9.361], [0.929, 5.877, 7.803], [10.278, 2.436, 5.776], [1.715, 10.295, 11.779], [7.044, 1.832, 7.131], [8.852, 3.234, 14.972], [3.146, 3.055, 22.715], [7.498, 5.672, 17.545], [1.897, 6.547, 24.302], [6.0, 4.801, 24.726], [0.262, 9.908, 12.393], [0.38, 1.297, 18.846], [0.75, 4.798, 24.728], [1.898, 3.049, 24.302], [3.963, 1.24, 21.072], [8.395, 3.048, 22.716], [5.97, 8.676, 17.398], [9.476, 10.202, 18.957], [9.809, 8.297, 23.198], [7.147, 3.049, 24.302], [6.87, 6.87, 19.132], [3.112, 9.933, 20.63], [0.753, 8.298, 24.722], [4.56, 8.301, 23.197], [5.674, 10.051, 22.912], [9.714, 4.681, 21.08], [7.831, 3.166, 20.649], [6.984, 10.072, 14.988], [0.752, 1.299, 24.725], [8.394, 6.552, 22.715], [9.561, 1.514, 20.857], [6.194, 4.486, 16.867], [0.177, 8.512, 19.438], [3.193, 4.802, 24.674], [3.635, 0.551, 17.134], [0.423, 6.546, 22.912], [10.089, 2.935, 17.9], [1.902, 8.102, 20.48], [1.95, 5.6, 19.524], [8.28, 10.42, 20.655], [1.416, 2.922, 19.831], [0.425, 3.049, 22.911], [3.144, 10.048, 22.714], [9.277, 8.393, 20.995], [9.81, 4.797, 23.199], [9.94, 6.603, 19.314], [2.343, 6.937, 14.005], [3.364, 3.009, 20.272], [4.912, 7.222, 15.457], [8.444, 1.303, 24.673], [1.896, 10.048, 24.299], [0.158, 4.596, 19.144], [1.273, 4.749, 17.345], [6.585, 9.297, 19.915], [9.81, 1.3, 23.198], [6.002, 1.299, 24.727], [7.146, 6.55, 24.301], [10.411, 3.856, 15.931], [3.194, 8.299, 24.672], [3.26, 6.551, 20.63], [3.194, 1.301, 24.667], [6.704, 2.128, 14.116], [8.441, 4.8, 24.67], [4.56, 4.8, 23.198], [9.371, 5.58, 16.658], [8.445, 8.3, 24.674], [8.394, 10.051, 22.716], [8.32, 6.253, 20.614], [5.674, 3.05, 22.913], [3.145, 6.55, 22.715], [6.003, 8.302, 24.724], [5.62, 1.517, 16.735], [0.421, 10.048, 22.912], [3.91, 1.888, 18.588], [4.562, 1.299, 23.196], [7.148, 10.05, 24.303], [5.673, 6.551, 22.91], [2.313, 1.689, 14.13], [1.342, 10.43, 20.026], [3.88, 6.117, 14.532], [8.435, 4.636, 19.013], [0.224, 8.192, 17.421], [4.117, 4.759, 21.085], [5.694, 0.834, 14.892], [4.214, 6.954, 18.751], [5.416, 3.027, 17.783], [6.32, 8.398, 15.274], [7.04, 4.856, 21.213], [2.949, 5.391, 17.684], [4.454, 8.27, 21.007], [2.077, 0.032, 14.38], [7.723, 7.412, 11.094], [1.67, 0.726, 17.462], [0.941, 2.296, 14.994], [9.645, 7.4, 16.249], [3.952, 4.205, 18.512], [7.0, 1.317, 20.965], [6.424, 2.969, 19.165], [9.094, 1.375, 13.076], [4.606, 9.814, 15.83], [8.209, 9.47, 12.57], [4.062, 9.647, 18.767], [3.096, 9.462, 12.05], [5.469, 8.352, 18.963]]}, "run_times": ["melt and quench of 2 cells with the learned potential PET-MAD, 64 runs (171 atoms): 2,274 to 5,690 s each on 4 vCPUs (AMD EPYC, Intel Xeon).", "r²SCAN relaxation, 128 runs (171 atoms): 137 to 883 s each on 16 vCPUs (AMD EPYC, Intel Xeon).", "HSE06 single point, 3 runs (171 atoms): 1,009 to 1,162 s each on 16 vCPUs (AMD EPYC)."]}